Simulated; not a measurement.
{"formula": "AgCuPO4", "space_group": "I-4", "property": "magnetic ground state among collinear orders", "method": {"name": "r²SCAN+U (U = 3 eV on Cu)", "program": "dft", "known_error": "It can choose the wrong order, or give one to a crystal that really has none, and on three antiferromagnets of divalent Cu in our tests, r²SCAN with a U made the strongest coupling 1.3 to 1.9 times the measured one. Its competing phases and elements may have used any of our builds. Put on one zero, their energies agreed within 0.13 meV per atom in nine of ten, but about one magnetic run in fifty ended in another state."}, "notes": ["The moments are spins alone, and a site's is that within a sphere whose radius is about 0.4 of its atom's shortest bond.", "In our tests on ten oxides and oxychlorides of divalent Cu, the gap in r²SCAN with a U missed measured ones by 0.4 eV on average, and was from 1.0 too narrow to 0.4 too wide.", "Where Cu is beyond divalent, the gap and the moments can be false: r²SCAN with a U gave both to LaCuO₃, whose films are paramagnetic metals (Wang et al., arXiv:2504.07369, 2025)."], "caution": "Some of these results are doubtful; see the notes after them.", "values": {"magnetic_order": "antiferromagnetic", "kind_of_order_is_decided_in_this_method": true, "net_moment_μB_per_formula_unit": 0.0, "site_moments_μB": {"Cu": [0.71, -0.71], "O": [0.04, -0.04]}, "list_of_orders": [{"order": "the ground state's order (spins opposed in half of the Cu–Cu pairs at 4.91 Å, all at 5.51 Å and all at 5.96 Å)", "energy_meV_per_magnetic_atom": -0.8}, {"order": "spins opposed in half of the Cu–Cu pairs at 4.91 Å, all at 5.51 Å and none at 5.96 Å", "energy_meV_per_magnetic_atom": -0.7}, {"order": "spins opposed in half of the Cu–Cu pairs at 4.91 Å, half at 5.51 Å and all at 5.96 Å", "energy_meV_per_magnetic_atom": -0.1}, {"order": "parallel spins", "energy_meV_per_magnetic_atom": 0}, {"order": "spins opposed in all of the Cu–Cu pairs at 4.91 Å, none at 5.51 Å and none at 5.96 Å", "energy_meV_per_magnetic_atom": 1.0}]}, "structure": {"cell": {"a": 5.514, "c": 5.956}, "sites": [["Ag", "2a", 0, 0, 0], ["Cu", "2b", 0, 0, 0.5], ["P", "2c", 0, 0.5, 0.25], ["O", "8g", 0.131, 0.3085, 0.3958]], "relaxed_in": "r²SCAN+U (U = 3 eV on Cu)", "starting_structure": "a calculated one from the Alexandria database"}, "ground_state": {"method": "r²SCAN+U", "program": "dft", "energy_above_hull_meV_per_atom": 36}, "notes_on_the_results": {"notes": ["By their coarse meshes of k-points, the list's energies can be several meV off.", "Another structure of this formula, a measured one (COD 4332531) in space group P2_1/c, lies 31 meV per atom below the crystal.", "Spins are opposed in half of the Cu–Cu pairs at 4.91 Å and in all at 5.51 Å. The spins form (111) layers 1.6 Å apart, two up and two down.", "This is the lowest state found from seven collinear starts. The list's distances and energies, per Cu, are from rougher runs with fewer k-points, on the structure relaxed from parallel spins. With the full k-points, and relaxed only where that promised a gain, this state lies 0.8 meV per Cu below parallel spins. Relaxing this order promised next to no gain, so its structure is the one to which the parallel start relaxed. The list leaves out further states, from +0.3 up.", "The electrons with a U may settle in several states, and this is the lowest that a search found in this cell."]}}